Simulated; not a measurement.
{"formula": "NiAl2O4", "space_group": "Cm", "property": "spontaneous polarisation and its reversal", "method": {"name": "r²SCAN+U (U = 2.4 eV on Ni), by the Berry phase along a path from a relaxed non-polar structure, at 0 K", "program": "The DFT code, with our own scripts for that structure, the path, the branch and the barrier", "known_error": "No measurement tests this route's polarisation, but those of 22 ferroelectric phases were typically 28% from the measured ones in our tests."}, "notes": ["The polarisation by this route is the change from the reference, a non-polar structure halfway to the reversed crystal, on the one branch that the Berry phase follows over 10 points of a path from there to the crystal, which are interpolated and not relaxed. It is the charge that this route carries, and one that moves other atoms, or turns whole molecules, can give another size or the opposite sign.", "The components add as vectors along the cell's oblique axes, and so aren't projections.", "Of five far references that were found, DFT was given only the one that a learned potential, PET-OMat, chose after relaxing each itself. No value here is the potential's.", "References were sought only in the cell of the crystal's magnetic order. An antipolar order that needs a larger cell wasn't tried, and could lie far lower, even below the crystal.", "The search can miss a real ferroelectric, as in our tests it did NaNO₂, which reverses by turning its groups.", "The remaining notes are on the crystal's structure and ground state.", "In our tests on oxides of divalent Mn or Ni, the gap in r²SCAN with a U was mostly too narrow, by up to 1.8 eV.", "r²SCAN+U can choose the wrong magnetic order, or give one to a crystal that really has none."], "caution": "Some of these results are doubtful; see the notes after them.", "structure": {"cell": {"a": 9.885, "b": 5.718, "c": 13.869, "beta": 90.09}, "sites": [["Ni", "2a", 0, 0, 0], ["Ni", "2a", -0.0063, 0, 0.6252], ["Ni", "2a", 0.1637, 0, 0.1669], ["Ni", "2a", 0.3277, 0, 0.3339], ["Ni", "2a", 0.494, 0, 0.4994], ["Ni", "2a", 0.835, 0, 0.834], ["Al", "2a", 0.3252, 0, 0.7068], ["Al", "2a", 0.3396, 0, 0.9584], ["Al", "2a", 0.6608, 0, 0.0443], ["Al", "2a", 0.6616, 0, 0.6629], ["Al", "2a", 0.6668, 0, 0.2879], ["Al", "2a", 0.9885, 0, 0.3786], ["Al", "4b", 0.084, 0.2479, 0.8348], ["Al", "4b", 0.2417, 0.2515, 0.4991], ["Al", "4b", 0.414, 0.2499, 0.1673], ["O", "2a", 0.0133, 0, 0.7661], ["O", "2a", 0.1609, 0, 0.4247], ["O", "2a", 0.1694, 0, 0.9112], ["O", "2a", 0.3187, 0, 0.5778], ["O", "2a", 0.3397, 0, 0.0884], ["O", "2a", 0.4933, 0, 0.2432], ["O", "2a", 0.5064, 0, 0.7505], ["O", "2a", 0.6583, 0, 0.9119], ["O", "2a", 0.667, 0, 0.4169], ["O", "2a", 0.807, 0, 0.5763], ["O", "2a", 0.8342, 0, 0.089], ["O", "2a", 0.9882, 0, 0.2464], ["O", "4b", 0.0708, 0.2528, 0.0884], ["O", "4b", 0.0947, 0.2697, 0.5822], ["O", "4b", 0.2374, 0.2609, 0.7486], ["O", "4b", 0.257, 0.2524, 0.244], ["O", "4b", 0.399, 0.2532, 0.4224], ["O", "4b", 0.4274, 0.2451, 0.912]], "relaxed_in": "r²SCAN+U (U = 2.4 eV on Ni)", "starting_structure": "a calculated one from the Materials Project"}, "values": {"spontaneous_polarisation_μC_per_cm2": null, "switching_barrier_upper_bound_meV_per_atom": 70.3, "polar_well_depth_upper_bound_meV_per_atom": null, "ideal_switching_field_upper_bound_MV_per_cm": null, "polarisation_by_this_route_μC_per_cm2": 26.0, "its_components_along_the_axes_μC_per_cm2": {"a": 25.9, "c": 2.7}, "quanta_between_branches_μC_per_cm2": {"a": 40.4, "c": 56.7}, "shifts_along_the_polarisation_Å": {"Ni1": 0.01, "Ni2": 0.73, "Ni3": 0.0, "Ni4": -0.01, "Ni5": 0.0, "Ni6": 0.02, "Al1": 1.64, "Al2": 0.03, "Al3": -0.01, "Al4": -0.03, "Al5": 0.01, "Al6": -0.02, "Al7": 0.01, "Al8": -0.02, "Al9": 0.0, "O1": -0.02, "O2": -0.01, "O3": 0.04, "O4": 0.08, "O5": 0.01, "O6": 0.0, "O7": -0.15, "O8": -0.04, "O9": 0.01, "O10": 0.0, "O11": 0.0, "O12": 0.0, "O13": 0.01, "O14": -0.02, "O15": 0.06, "O16": 0.0, "O17": -0.02, "O18": 0.01}, "reference_band_gap_eV": 3.3, "reference_energy_above_the_crystal_meV_per_atom": null, "reference_structure": {"space_group": "P-1", "cell": {"a": 5.68, "b": 5.716, "c": 13.776, "alpha": 89.46, "beta": 89.42, "gamma": 60.72}, "sites": [["Ni", "1a", 0, 0, 0], ["Ni", "1h", 0.5, 0.5, 0.5], ["Ni", "2i", 0.1609, 0.6707, 0.1674], ["Ni", "2i", 0.3172, 0.3401, 0.3366], ["Al", "1b", 0, 0, 0.5], ["Al", "1c", 0, 0.5, 0], ["Al", "1e", 0.5, 0.5, 0], ["Al", "1f", 0.5, 0, 0.5], ["Al", "2i", 0.1767, 0.1686, 0.667], ["Al", "2i", 0.1809, 0.6535, 0.7862], ["Al", "2i", 0.3273, 0.8467, 0.3299], ["Al", "2i", 0.4988, 0.0042, 0.8792], ["O", "2i", 0.0076, 0.9969, 0.7432], ["O", "2i", 0.0206, 0.4754, 0.7426], ["O", "2i", 0.1489, 0.7068, 0.4106], ["O", "2i", 0.1602, 0.188, 0.9221], ["O", "2i", 0.1782, 0.6494, 0.9194], ["O", "2i", 0.1882, 0.1302, 0.4207], ["O", "2i", 0.3262, 0.8591, 0.5783], ["O", "2i", 0.327, 0.3418, 0.0773], ["O", "2i", 0.3452, 0.8133, 0.0775], ["O", "2i", 0.3685, 0.2855, 0.5876], ["O", "2i", 0.4815, 0.5268, 0.2571], ["O", "2i", 0.4994, 0.0031, 0.7478]]}}, "ground_state": {"method": "r²SCAN+U", "program": "dft", "energy_above_hull_meV_per_atom": 28, "magnetic_order": "antiferromagnetic"}, "notes_on_the_results": {"notes": ["Those differ slightly, which adds to the error of any difference between the runs, and can by itself fail a check.", "The polarisation is given as this route's and not as the crystal's, since only long routes were found, and those can differ widely in the charge that they carry.", "Relaxed with its symmetry held, the reference came out 18.3 meV per atom above the crystal. It is given with its own axes, origin and order of sites.", "The shifts of the crystal's sites run from the reference to the crystal, and are measured from the mean of the O atoms. The largest shift in any direction is 1.73 Å, of Ni.", "The path has a hump, 49% of the way from the crystal to the reference. It may be far smaller or absent on a better path, and another route could be easier. Without the hump, the barrier would be the reference's own height.", "The ideal field, which is too unsure to be given as a value, came out as at most 144 MV/cm, from the path's steepest slope of the energy against the polarisation, with the whole crystal turning over at once. Real crystals switch at far lower fields, by moving the walls between domains, if they don't break down first.", "The path has a gap at every point that was calculated.", "The search found only far references, which take a large shear, or a shift of over 1.2 Å for some atom or 0.56 Å as a root mean square. A real crystal may well not switch by so long a route.", "With a U this crystal's electrons have several states, which weren't searched again in the reference. That could therefore lie lower, so its energy, the well's depth and the field aren't given as values. Where a reference slides back into the crystal, it is relaxed again from a symmetric filling of the orbitals, which can leave it tens of meV per atom too high.", "The remaining notes are on the crystal's structure and ground state.", "The crystal lies 28 meV per atom above another structure of this formula, one from OQMD in space group P4_122."]}, "run_times": {"this_property": ["The learned potential PET-OMat, screening of polarisation-switching paths (84 atoms, 5 paths): 2.3 min on 4 vCPUs (AMD EPYC).", "r²SCAN+U relaxation (84 atoms, 16 k-points, spin-polarised, 7 steps): 3.9 min on 16 vCPUs (Intel Xeon).", "r²SCAN+U single point (84 atoms, 72 k-points, spin-polarised): 1.7 min on 16 vCPUs (AMD EPYC).", "r²SCAN+U single point with band energies, 2 runs (84 atoms, 72 k-points, spin-polarised): 3.5 min (bands at 54 k-points) and 15 min (bands at 94 k-points) on 16 vCPUs.", "r²SCAN+U single point with Berry-phase polarisation, 9 runs (84 atoms, 75 k-points, spin-polarised): 2.0 to 13 min each on 16 vCPUs, summing to 54 min.", "r²SCAN+U single point with Berry-phase polarisation (84 atoms, 75 k-points, spin-polarised): 32 min on 32 vCPUs (Intel Xeon).", "Together these used 38 vCPU-hours."]}}